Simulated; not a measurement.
{"material": "amorphous SiO₂/largely crystalline HfO₂ with an oxide layer of 50% Be and 50% Ho, at 10.9×10¹⁴ cations/cm²", "family": "thinner and thicker dipole layers between amorphous silica and largely crystalline hafnia", "design": {"dopant": "Ho", "codopant": "Be", "share": 50, "cations": 12}, "added_cations_1e14_per_cm2": {"Be": 5.44, "Ho": 5.44}, "method": "Learned potentials made this structure. NEP89 quenched the two films, and PET-MAD relaxed them, and then, with every mass set to 25 u, melted the middle of the stack at 5000 K, held it at 3200 K for 4.5 ps, cooled it to 1400 K in 9 ps and then to 100 K, and relaxed it. r²SCAN in our DFT code at 500 eV (PAW, Γ point, dipole correction) then relaxed it for up to 12 steps, towards 0.12 eV/Å. Atoms tagged 0 stayed where the potentials put them, and those tagged 2 moved as one body. The undoped stacks' and crystalline oxides' values were calculated beforehand in our DFT code, with the same PAW files. A threshold shift is the vacuum step of a blank, which is the same stack with a layer of HfO₂, less this stack's. The learned potential is poor for open 4f shells, so it melted Y in place of Ho, and only the DFT relaxation tells the two apart. There Ho is trivalent, with its 4f electrons held in the core, so their levels are left out of the gap. The blank's layer has as many cations as this one. What HSE06 adds to the blank is taken from a blank with eight. No cell was tested for whether bonds still join the silica to the hafnia.", "check_against_measurements": "At this dose the method failed its check. With La, Al and Y, mean shifts from the blank were 0.37 V off, where predicting no shift gives 0.29, though the three came out in the measured order. From the stack with no layer, which wasn't the check's zero, they were 0.20 V off. The measured values were interpolated or scaled from other doses, and the other elements and quantities are unchecked at this one. No measured shift was compared for Be. No measured shift was compared for Ho.", "limits": "There is no silicon channel, gate metal or fixed charge, and the layer was put at the interface by hand. The potentials have no explicit long-range electrostatics. PET-MAD's energies favour large dipoles more than r²SCAN's do, so it probably exaggerates differences between layers. The slab's free faces can set its gap. The melt's height is fixed by an assumed volume for each oxide, which the added thickness mostly repeats.", "note": "This is one small glass. Its step scatters from glass to glass by 0.6 to 1.2 V, depending on the layer, so only the mean of many is a prediction. A state's shares are as our DFT code divides it among the atoms, and another division would give other shares.", "caution": "Some of these results are doubtful; see the notes after them.", "zero_of_the_shifts": "The blank only adds HfO₂ to HfO₂, which should shift nothing, yet its vacuum step lies 0.41 ± 0.05 V from that of the stack with no layer, for an unknown cause. So the zero of these shifts is unsure by about that much, and those from the blank were mostly more negative than the measured ones. This layer's mean shift is negative from the blank and positive from the stack with no layer, so the calculation doesn't show which way it moves a threshold.", "threshold_shift_of_all_cells_V": {"mean": -0.375, "standard_error": 0.075, "cells": 128, "mean_from_the_stack_with_no_layer": 0.035}, "r2SCAN": {"vacuum_step_hafnia_less_silica_eV": -2.49, "slab_gap_eV": 3.896, "highest_filled_state_shares": {"Si": 0.02, "O": 0.95, "Hf": 0.0, "Ho": 0.02, "Be": 0.01}, "lowest_empty_state_shares": {"Si": 0.0, "O": 0.4, "Hf": 0.6, "Ho": 0.0, "Be": 0.0}, "threshold_shift_V": 0.344, "largest_force_left_eV_per_angstrom": 0.116, "dopants": {"Be": {"effective_coordination_number": 3.13, "oxygen_bond_angstrom": 1.57, "share_of_its_oxygens_on_Si": 0.41, "share_of_its_oxygens_on_Hf": 0.53}, "Ho": {"effective_coordination_number": 5.44, "oxygen_bond_angstrom": 2.263, "share_of_its_oxygens_on_Si": 0.48, "share_of_its_oxygens_on_Hf": 0.48}}, "Si_O_Si_bridges": 39, "oxygens_on_one_Si": 18, "O_O_bonds": 0}, "structure_from_the_learned_potentials": {"cell_angstrom": [10.5, 10.5, 29.0], "elements": "Si O O Si O O Si O O O O O O O O O O O Si Si O Si O O O O Si Si O O Si O O Si Si O Si O Si Si O O O O Si Si O O O O O O O Si Si O O O Si Si Si O O Si O O O Si O O O Si O Hf Hf O Hf O O O Hf O O Hf O O O O O O Hf Hf Hf O O O O Hf O Hf Hf O O Hf Hf O O Hf O Hf Hf O Hf O Hf O Hf O O O O O Hf O O Hf O O O Hf O O O O O O O O O O O Hf O Hf Ho Be O Be Ho O Be O O Be Ho O O Be Ho Ho O O O O O O O O O Be Ho", "tags": "110110010111001001101111011001000100010100000111100100100011011010001010111222122112212221121211222211121221122221121111221122121121211221221112111111111111111111111111111", "positions_angstrom": [[3.891, 8.118, 13.077], [3.324, 6.924, 9.457], [6.627, 9.704, 5.233], [1.045, 2.741, 16.512], [9.333, 5.929, 11.579], [6.718, 4.893, 7.427], [4.509, 2.993, 8.14], [5.882, 2.921, 8.986], [7.6, 8.615, 7.524], [1.435, 1.432, 15.613], [6.896, 2.073, 15.704], [6.756, 8.921, 10.192], [5.556, 5.339, 5.089], [1.045, 4.351, 5.75], [3.874, 9.587, 9.629], [8.348, 3.036, 8.09], [1.243, 9.675, 5.364], [7.528, 4.636, 10.028], [2.908, 8.343, 10.145], [0.204, 8.68, 6.14], [9.624, 0.305, 16.619], [6.701, 8.276, 11.702], [3.157, 9.15, 14.061], [1.365, 8.829, 10.029], [4.457, 6.346, 7.209], [9.269, 3.064, 13.06], [5.584, 2.231, 16.614], [7.862, 9.688, 6.31], [9.864, 2.401, 6.053], [10.096, 2.759, 10.452], [4.021, 10.445, 8.249], [7.293, 3.114, 5.642], [2.915, 6.08, 5.116], [0.796, 2.271, 9.507], [3.371, 5.82, 8.272], [4.822, 3.277, 6.56], [7.117, 3.914, 8.67], [0.612, 0.712, 9.087], [1.555, 5.878, 6.006], [8.056, 6.027, 10.651], [3.652, 4.265, 8.689], [3.831, 10.454, 5.129], [1.917, 5.953, 7.587], [3.85, 1.557, 8.339], [6.113, 4.17, 6.088], [2.023, 2.55, 12.078], [8.34, 7.0, 9.378], [6.802, 6.668, 11.515], [5.526, 10.396, 15.027], [1.891, 1.73, 5.982], [5.171, 9.845, 7.268], [1.757, 4.109, 12.5], [8.015, 0.734, 6.798], [0.844, 2.901, 6.486], [8.474, 9.436, 13.871], [9.223, 9.119, 5.632], [2.683, 10.059, 7.414], [0.941, 3.118, 8.1], [0.264, 9.647, 9.167], [7.968, 8.548, 9.128], [2.395, 0.167, 5.927], [5.42, 8.652, 12.637], [8.059, 8.756, 12.478], [8.362, 2.306, 6.619], [3.35, 2.266, 12.992], [4.749, 7.971, 5.21], [0.517, 7.113, 5.748], [4.431, 6.442, 5.595], [9.209, 9.493, 9.621], [0.293, 8.938, 7.747], [2.15, 2.367, 10.466], [5.069, 9.499, 5.669], [2.178, 9.56, 17.966], [1.31, 2.195, 19.843], [8.871, 0.097, 18.432], [3.684, 9.127, 22.091], [4.801, 7.378, 22.38], [6.166, 0.376, 23.852], [2.298, 0.364, 20.162], [3.682, 5.632, 22.092], [4.799, 0.377, 22.377], [10.057, 8.726, 18.38], [5.672, 7.652, 15.956], [7.465, 9.121, 23.481], [3.684, 2.13, 22.09], [10.335, 7.319, 20.344], [8.934, 5.624, 22.092], [6.21, 2.122, 21.894], [8.609, 0.371, 23.903], [10.214, 5.816, 18.302], [1.065, 5.581, 19.853], [2.216, 9.126, 23.485], [3.696, 4.062, 18.532], [3.36, 3.879, 23.904], [2.335, 5.583, 18.182], [7.5, 3.998, 19.741], [8.609, 3.87, 23.902], [4.799, 3.88, 22.378], [8.614, 7.373, 23.909], [7.461, 2.121, 23.478], [3.69, 0.298, 18.689], [7.344, 5.481, 16.984], [5.603, 3.589, 17.551], [2.214, 2.128, 23.48], [3.415, 7.476, 18.083], [0.918, 3.878, 23.854], [8.936, 9.121, 22.091], [1.062, 9.175, 19.769], [5.309, 7.39, 20.318], [10.053, 7.373, 22.383], [10.049, 3.873, 22.378], [0.965, 9.116, 21.901], [7.464, 5.622, 23.481], [9.721, 7.177, 16.143], [6.256, 9.135, 19.699], [3.365, 7.38, 23.911], [6.559, 2.095, 19.674], [1.274, 5.644, 14.58], [10.187, 3.502, 15.91], [7.482, 0.26, 20.032], [6.212, 9.119, 21.897], [6.172, 7.373, 23.854], [7.752, 7.431, 16.786], [5.001, 3.863, 20.133], [6.168, 3.876, 23.852], [2.213, 5.628, 23.484], [10.276, 0.414, 20.019], [0.96, 2.121, 21.896], [2.364, 3.955, 20.089], [0.916, 5.875, 16.472], [6.212, 5.623, 21.896], [4.715, 9.018, 18.346], [0.962, 5.622, 21.898], [10.343, 3.869, 20.203], [5.006, 0.33, 20.248], [3.36, 0.379, 23.902], [8.933, 2.12, 22.088], [2.102, 7.455, 16.528], [0.922, 7.372, 23.859], [0.918, 0.378, 23.853], [7.903, 0.471, 13.902], [6.359, 5.67, 19.765], [2.333, 7.525, 19.746], [10.05, 0.372, 22.379], [9.761, 1.537, 14.558], [6.063, 8.996, 15.26], [3.085, 8.003, 11.702], [9.449, 7.255, 19.062], [0.485, 9.149, 16.197], [7.834, 7.011, 19.119], [4.947, 6.577, 15.1], [2.977, 2.162, 18.425], [4.094, 6.666, 13.805], [5.811, 5.03, 16.847], [3.457, 0.714, 14.497], [5.481, 1.213, 17.936], [2.164, 3.934, 16.412], [6.726, 0.843, 14.823], [8.954, 3.902, 18.08], [3.197, 4.434, 14.333], [0.456, 2.489, 18.023], [4.866, 5.162, 15.62], [4.911, 5.88, 18.233], [7.642, 8.669, 15.069], [4.238, 2.292, 15.743], [0.758, 1.625, 12.609], [8.079, 1.964, 18.327], [7.424, 9.182, 17.932], [10.04, 9.609, 14.208], [9.99, 2.374, 11.892], [10.318, 4.928, 13.078]]}, "structure_after_r2SCAN": {"cell_angstrom": [10.5, 10.5, 29.0], "elements": "Si O O Si O O Si O O O O O O O O O O O Si Si O Si O O O O Si Si O O Si O O Si Si O Si O Si Si O O O O Si Si O O O O O O O Si Si O O O Si Si Si O O Si O O O Si O O O Si O Hf Hf O Hf O O O Hf O O Hf O O O O O O Hf Hf Hf O O O O Hf O Hf Hf O O Hf Hf O O Hf O Hf Hf O Hf O Hf O Hf O O O O O Hf O O Hf O O O Hf O O O O O O O O O O O Hf O Hf Ho Be O Be Ho O Be O O Be Ho O O Be Ho Ho O O O O O O O O O Be Ho", "tags": "110110010111001001101111011001000100010100000111100100100011011010001010111222122112212221121211222211121221122221121111221122121121211221221112111111111111111111111111111", "positions_angstrom": [[4.007, 8.273, 13.042], [3.334, 6.913, 9.476], [6.627, 9.704, 5.233], [1.283, 2.98, 16.343], [9.423, 5.927, 11.531], [6.718, 4.893, 7.427], [4.509, 2.993, 8.14], [5.879, 2.931, 8.996], [7.6, 8.615, 7.524], [1.674, 1.654, 15.475], [7.161, 2.247, 15.54], [6.793, 8.938, 10.161], [5.556, 5.339, 5.089], [1.045, 4.351, 5.75], [3.889, 9.59, 9.624], [8.348, 3.036, 8.09], [1.243, 9.675, 5.364], [7.528, 4.661, 10.025], [2.931, 8.347, 10.134], [0.204, 8.68, 6.14], [9.883, 0.544, 16.472], [6.818, 8.333, 11.675], [3.311, 9.349, 14.01], [1.378, 8.801, 10.036], [4.457, 6.346, 7.209], [9.377, 3.253, 13.037], [5.861, 2.438, 16.457], [7.862, 9.688, 6.31], [9.864, 2.401, 6.053], [10.099, 2.766, 10.409], [4.021, 10.445, 8.249], [7.293, 3.114, 5.642], [2.915, 6.08, 5.116], [0.815, 2.276, 9.496], [3.371, 5.82, 8.272], [4.822, 3.277, 6.56], [7.117, 3.914, 8.67], [0.68, 0.7, 9.123], [1.555, 5.878, 6.006], [8.124, 6.034, 10.632], [3.652, 4.265, 8.689], [3.831, 10.454, 5.129], [1.917, 5.953, 7.587], [3.85, 1.557, 8.339], [6.113, 4.17, 6.088], [2.09, 2.685, 12.034], [8.386, 7.01, 9.361], [6.92, 6.72, 11.545], [5.739, 10.595, 14.868], [1.891, 1.73, 5.982], [5.171, 9.845, 7.268], [1.809, 4.239, 12.452], [8.015, 0.734, 6.798], [0.844, 2.901, 6.486], [8.678, 9.606, 13.726], [9.223, 9.119, 5.632], [2.683, 10.059, 7.414], [0.941, 3.118, 8.1], [0.294, 9.643, 9.169], [8.005, 8.554, 9.107], [2.395, 0.167, 5.927], [5.554, 8.748, 12.618], [8.197, 8.853, 12.394], [8.362, 2.306, 6.619], [3.453, 2.449, 12.912], [4.749, 7.971, 5.21], [0.517, 7.113, 5.748], [4.431, 6.442, 5.595], [9.236, 9.505, 9.611], [0.293, 8.938, 7.747], [2.177, 2.45, 10.433], [5.069, 9.499, 5.669], [2.448, 9.811, 17.796], [1.601, 2.454, 19.674], [9.13, 0.35, 18.28], [3.975, 9.388, 21.921], [5.093, 7.64, 22.21], [6.458, 0.637, 23.682], [2.575, 0.61, 20.002], [3.974, 5.894, 21.922], [5.09, 0.639, 22.208], [10.332, 8.982, 18.21], [5.867, 7.845, 15.823], [7.756, 9.382, 23.311], [3.975, 2.391, 21.92], [10.616, 7.585, 20.174], [9.226, 5.886, 21.922], [6.502, 2.383, 21.724], [8.9, 0.633, 23.733], [10.495, 6.072, 18.158], [1.359, 5.852, 19.681], [2.508, 9.387, 23.315], [3.964, 4.315, 18.336], [3.651, 4.141, 23.734], [2.616, 5.848, 17.995], [7.787, 4.254, 19.601], [8.9, 4.131, 23.732], [5.09, 4.142, 22.208], [8.905, 7.635, 23.739], [7.753, 2.382, 23.308], [3.958, 0.549, 18.523], [7.61, 5.698, 16.855], [5.9, 3.791, 17.412], [2.505, 2.389, 23.31], [3.68, 7.739, 17.887], [1.209, 4.14, 23.684], [9.227, 9.382, 21.921], [1.34, 9.434, 19.59], [5.614, 7.644, 20.154], [10.344, 7.634, 22.213], [10.34, 4.134, 22.209], [1.256, 9.378, 21.731], [7.756, 5.884, 23.311], [9.96, 7.414, 16.004], [6.519, 9.406, 19.532], [3.657, 7.642, 23.741], [6.824, 2.367, 19.496], [1.525, 5.864, 14.449], [10.428, 3.732, 15.74], [7.749, 0.523, 19.873], [6.504, 9.381, 21.727], [6.463, 7.635, 23.684], [7.997, 7.659, 16.65], [5.281, 4.118, 19.96], [6.459, 4.138, 23.682], [2.505, 5.89, 23.314], [10.555, 0.671, 19.85], [1.252, 2.383, 21.726], [2.647, 4.226, 19.904], [1.179, 6.132, 16.318], [6.503, 5.885, 21.726], [4.974, 9.264, 18.2], [1.253, 5.883, 21.728], [10.622, 4.129, 20.036], [5.272, 0.594, 20.085], [3.651, 0.641, 23.732], [9.225, 2.382, 21.918], [2.331, 7.724, 16.366], [1.214, 7.634, 23.689], [1.21, 0.639, 23.683], [8.13, 0.645, 13.734], [6.635, 5.921, 19.587], [2.612, 7.78, 19.565], [10.341, 0.634, 22.209], [9.948, 1.724, 14.461], [6.256, 9.182, 15.102], [3.169, 8.091, 11.7], [9.744, 7.509, 18.88], [0.716, 9.377, 16.021], [8.129, 7.251, 18.935], [5.144, 6.738, 15.004], [3.25, 2.413, 18.273], [4.214, 6.82, 13.769], [6.088, 5.233, 16.708], [3.669, 0.926, 14.392], [5.766, 1.427, 17.781], [2.416, 4.157, 16.26], [6.948, 1.026, 14.645], [9.248, 4.162, 17.986], [3.396, 4.636, 14.179], [0.714, 2.764, 17.871], [5.091, 5.323, 15.519], [5.185, 6.119, 18.079], [7.844, 8.886, 14.956], [4.496, 2.487, 15.615], [0.831, 1.773, 12.59], [8.358, 2.229, 18.17], [7.685, 9.431, 17.783], [10.241, 9.767, 14.074], [10.039, 2.527, 11.866], [10.43, 5.084, 13.096]]}, "notes_on_the_results": {"known_limit": "Where our DFT code holds a lanthanide's 4f shell in the core, it uses pslibrary's PAW files with an added f projector. That projector was set by agreement with VASP, so a repeat in VASP isn't wholly independent. "}, "run_times": ["melt and quench of 2 cells with the learned potential PET-MAD, 64 runs (171 atoms): 2,297 to 5,352 s each on 4 vCPUs (AMD EPYC, Intel Xeon).", "r²SCAN relaxation in our DFT code, 128 runs (171 atoms): 134 to 730 s each on 16 vCPUs (AMD EPYC, Intel Xeon).", "HSE06 single point in our DFT code, 4 runs (171 atoms): 404 to 484 s each on 16 vCPUs (AMD EPYC)."]}